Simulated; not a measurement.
{"film": "amorphous In–Ga–Zn oxide (In:Ga:Zn = 2:1:1)", "defect": "an oxygen vacancy", "method": "Plane-wave PAW DFT in VASP 6.6.1, with the potentials In_d, Ga_d_GW, Zn, O and H, at 450 eV, in a periodic amorphous cell of about 72 metal atoms, made self-consistent at the one k-point (¼, ¼, ¼). Each run begins with a rough one in PBEsol, which in a charged cell gives a BRMIX warning, as it starts from neutral atoms. Every run is a single point at a structure that r²SCAN relaxed in our DFT code, in a cell that a learned potential had quenched. A defect's structure is a minimum from a search about one site. It needn't be the lowest there, nor its charge the stable one. The cell has one defect for about 100 O, and a uniform background cancels any charge. Its O are matched to the perfect film's by the least movement, which also names any vacant site, and a distance from the defect is from the nearest of that site and its H. r²SCAN and LAK are meta-GGAs, and HSE06 is a screened hybrid. A quadrupole coupling, as NMR sees it, is C_Q = eQV_zz/h, where V_zz is the largest principal value in size of the electric field gradient at the nucleus, with the atoms at rest and no spin. η is that tensor's asymmetry, from 0 to 1, and near 1 the sign of C_Q means little. Q is 2.85783 for ²H, −25.58 for ¹⁷O, 772 for ¹¹⁵In, 107 for ⁷¹Ga and 122 for ⁶⁷Zn, in mb (Pyykkö, Mol. Phys. 116, 1328, 2018), the last good to 8%. The cores are frozen, so their polarisation is left out. The atoms described are any H, any hydroxyl's O, the nearest metal to any H on metal and, where electrons are trapped, the nearby metal or pair of metals whose spheres gain most s electrons in r²SCAN. Beside an H, those must also match the metals that hold the electrons in our DFT code. If that leaves no O or no metal, the most changed one is added, which is that within 4 Å whose 1s level the defect moves most, up or down. In, Ga and Zn count as bonded to O within 2.65, 2.35 and 2.5 Å, and to H within 2.45, 2.2 and 2.25, and H to O within 1.3.", "film's_making": "The film is modelled by 8 cubic, periodic and stoichiometric cells of 171 atoms, with no surface and no hydrogen of their own. A learned potential cooled each from a melt, at 10 K/ps from 1,900 to 700 K, at no pressure. r²SCAN relaxed the cells to zero pressure, though a cube keeps a shear stress of about 1 GPa, and aged them: it put a vacancy (neutral, and +2) or a proton at each O, or a hydride beside each metal atom, relaxed, undid that and relaxed again, and kept any form that was over 0.04 eV lower with no O–O or metal–metal bond. A wider search can still find lower ones. A sputtered or ALD film isn't made so, and its structure may differ.", "known_errors": "Against PySCF's r²SCAN with all electrons in 11 small molecules, the gradients at In, Ga and Zn were on average 10 to 12% too small with the usual potentials, and 2 to 4% with semicore ones, which free the next s and p shells. With either they were about 4% too small at O, and 3% too large at H. In four cells of amorphous InGaZnO₄, semicore potentials raised In's by 10%, Ga's by 9% and Zn's by 4%. No value here is corrected for that. In five defects' cells with the usual potentials, a cutoff of 600 eV or four k-points moved an element's in r²SCAN by under 1% on average. No larger cell was tried, and no second code has repeated a film.", "lab_check": "Against seven measured couplings of Zn, Ga and O in crystalline oxides and hydroxides, r²SCAN's median miss was 20%, which misses our bar of 15%, LAK's 20% and HSE06's 18%. r²SCAN's were 20 to 26% too small at three Ga, 43% at the one Zn, and up to 17% too large at three O. With semicore potentials, which we tried afterwards, its median miss was 18%. We found none at In or H, or in a film.", "series": "Quadrupole couplings: oxygen vacancies in amorphous In–Ga–Zn oxide (In:Ga:Zn = 2:1:1)", "cell": {"name": "cell 4, site 159", "atoms_with_no_defect": "In36 Ga18 Zn18 O99", "side_Å": 13.0, "film's_density_g/cm³": 6.1}, "charge": "0", "metals_about_the_vacant_site_in_the_perfect_film": "In4", "atoms_within_4_Å_of_the_defect_or_described_below,_by_their_numbers_in_this_cell,_xyz_in_Å": "the vacant site: 0.00 0.00 0.00; In 17: 1.00 -1.43 0.74; In 13: -1.85 -0.84 0.95; O 138: 2.22 0.33 0.90; In 4: 0.88 -0.53 -2.35; In 20: 1.12 1.91 1.48; O 153: 0.78 -2.38 -1.21; O 140: -0.20 2.82 0.21; O 126: -1.24 -0.65 -2.58; Zn 65: -2.53 0.70 -1.75; O 141: -3.32 0.25 -0.10; O 148: 0.17 -2.05 2.63; O 142: 1.24 1.54 -2.73; O 84: -2.41 -2.44 -0.45; O 87: 0.46 1.00 3.31; Zn 55: -0.04 3.07 -1.68; O 83: 3.04 -0.29 -1.88; O 104: -2.61 0.63 2.53; In 24: -1.21 -2.90 -2.16; O 93: 2.83 -2.19 1.45; O 89: -1.85 2.42 -2.40", "about_this_form": ["In r²SCAN this form's highest filled level lies 0.3 to 0.7 eV under the conduction edge. "], "nuclei": [{"nucleus": "¹⁷O of atom 87", "is": "the most changed O within 4 Å", "neighbours_(and_how_many_O_each_metal_has)": "In at 2.08 Å (6 O), In at 2.15 Å (4 O), In at 2.15 Å (5 O), In at 2.57 Å (5 O)", "from_the_defect_Å": 3.49, "in_the_perfect_film": "In at 2.07 Å (6 O), In at 2.11 Å (5 O), In at 2.12 Å (5 O)", "moved_from_there_Å": 0.28, "in_the_perfect_film_in_r²SCAN": {"C_Q_MHz": -3.71, "η": 0.85}, "C_Q_MHz": {"r²SCAN": -2.64, "LAK": -2.6, "HSE06": -2.67}, "η": {"r²SCAN": 0.35, "LAK": 0.29, "HSE06": 0.41}}, {"nucleus": "¹¹⁵In of atom 13", "is": "a metal with a share of the trapped electrons", "neighbours": "O at 2.11, 2.20, 2.28 and 2.28 Å; nearest metal In at 2.91 Å", "from_the_defect_Å": 2.24, "in_the_perfect_film": "O at 2.11, 2.18, 2.19, 2.22, 2.25 and 2.44 Å; nearest metal Zn at 3.19 Å", "moved_from_there_Å": 0.1, "s_electrons_gained_in_r²SCAN": 0.14, "in_the_perfect_film_in_r²SCAN": {"C_Q_MHz": 54, "η": 0.82}, "C_Q_MHz": {"r²SCAN": -186, "LAK": -195, "HSE06": -207}, "η": {"r²SCAN": 0.39, "LAK": 0.32, "HSE06": 0.35}}, {"nucleus": "¹¹⁵In of atom 17", "is": "a metal with a share of the trapped electrons", "neighbours": "O at 2.10, 2.15, 2.15 and 2.18 Å; nearest metal In at 2.91 Å", "from_the_defect_Å": 1.9, "in_the_perfect_film": "O at 2.10, 2.11, 2.11, 2.16 and 2.21 Å; nearest metal Zn at 3.07 Å", "moved_from_there_Å": 0.41, "s_electrons_gained_in_r²SCAN": 0.07, "in_the_perfect_film_in_r²SCAN": {"C_Q_MHz": -195, "η": 0.12}, "C_Q_MHz": {"r²SCAN": -193, "LAK": -204, "HSE06": -211}, "η": {"r²SCAN": 0.32, "LAK": 0.29, "HSE06": 0.29}}], "other_atoms_within_4_Å": {"columns": "the atom (and its neighbours), its distance from the defect in Å, C_Q in MHz in the perfect film in r²SCAN, the same here in r²SCAN, LAK and HSE06, and η here in r²SCAN", "rows": ["O 138 (In2Zn, was In3Zn) 2.42 -2.61 3.75 3.48 3.88 0.49", "In 4 (5 O, was 6 O) 2.56 -84 -84 -82 -92 0.76", "In 20 (4 O, was 5 O) 2.66 -194 -236 -232 -251 0.81", "O 153 (In4) 2.78 2.48 -1.93 -1.72 -2.02 0.71", "O 140 (InGaZn) 2.83 5.97 5.51 5.10 5.77 0.60", "O 126 (In2Zn2) 2.94 3.04 3.04 2.82 3.20 0.88", "Zn 65 (4 O) 3.15 27.9 27.2 27.8 27.8 0.93", "O 141 (In2Zn) 3.33 2.93 2.84 2.62 3.02 0.63", "O 148 (In2Ga, was In3Ga) 3.34 3.10 5.70 5.29 5.97 0.54", "O 142 (In2GaZn) 3.37 2.55 2.73 2.59 2.87 0.54", "O 84 (In2Zn2) 3.46 1.72 2.04 1.99 2.19 0.37", "Zn 55 (5 O, was 4 O) 3.50 -24.1 -26.0 -26.4 -27.2 0.90", "O 83 (In2Ga) 3.59 5.28 5.78 5.37 6.05 0.46", "O 104 (In4) 3.69 1.41 -1.33 -1.24 -1.46 0.47", "In 24 (6 O) 3.81 214 243 242 256 0.79", "O 93 (InGaZn) 3.86 3.64 3.91 3.61 4.13 0.71", "O 89 (InGaZn2) 3.88 -3.04 -2.93 -2.84 -2.99 0.92"]}, "run_times": ["r²SCAN ground state, with core levels and field gradients, in VASP, 2 runs (170 to 171 atoms): 723 to 772 s each on 16 vCPUs (AMD EPYC).", "LAK ground state, with core levels and field gradients, in VASP (170 atoms): 1,054 s on 16 vCPUs (AMD EPYC).", "HSE06 ground state, with core levels and field gradients, in VASP (170 atoms): 3,963 s on 16 vCPUs (AMD EPYC)."]}